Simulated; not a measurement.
{"material": "amorphous BaTiO₃ on 4H-SiC", "family": "amorphous insulators on GaN and silicon carbide", "design": {"channel": "4H-SiC", "host": "Ba", "guest": "Ti", "share": 0.5, "nitrogen": 0}, "what": "one periodic stack of amorphous BaTiO₃ and 4H-SiC(0001), with two interfaces", "formula": "Ba18Ti18C120H24O66Si120", "method": "Quenched from the melt with the learned potential PET-MAD, and partly relaxed in r²SCAN with the channel's inner planes held. The barriers use this stack's line-up, HSE06 edges for the channel, and dielectric-dependent PBE0 edges for the vibrating glass. The channel is two mirrored halves, whose backs are capped with hydrogen and face each other across a gap.", "check_against_measurements": {"summary": "Barriers for holes were compared with 18 photoemission values from three groups, mostly of simple oxides on GaN. A change of insulator within one group's values was 0.63 eV off, against 1.03 eV for predicting no change, but among the metal oxides alone it was hardly better than predicting no change. Barriers for electrons failed the same check (1.6 eV off, no better than no change), and oxynitrides, the interface's own dipole and the other properties are unchecked.", "properties": {"barrier for holes": {"bar": "missed, with an error in a change of 0.63 eV, where 0.5 was allowed and predicting no change gives 1.03", "least_change_taken_as_resolved": "0.65 eV"}}, "failed": {"barrier for electrons": "an error in a change of 1.63 eV, against a bar of 0.50 and 1.60 for predicting no change"}}, "known_limit": "Against 12 measured cases on GaN and SiC, ten of this method's conduction edges were within about 0.8 eV, as often high as low. MgO's was about 3 eV too low, and that of an oxide of Al and Ti 1.5 eV too high. So a change in the barrier for electrons between insulators was no better than predicting none.", "caveats": ["By our own rule, a cell is partly crystallised if its cations' strongest Bragg peak is over half a perfect crystal's. Glassy ones have 0.15 to 0.4 of it, and some lie between.", "The hybrid's gaps of these glasses can miss those of real films by about 2 eV either way. Silica's is 9.9 eV against a measured 8.9 (Afanas'ev and Stesmans, 2000), and MgO's barriers on GaN are 2.3 eV for holes and 0.1 for electrons, against a measured 1.2 and 2.8 (Supardan and colleagues, 2019)."], "quench_ps": 13.8, "partly_crystallised": false, "strongest_bragg_peak_of_the_cations": 0.226, "barriers_ev": {"electrons": 0.03, "holes": 2.723}, "r2scan_gap_at_one_k_point_ev": 1.729, "largest_force_left_ev_angstrom": 0.058, "structure_from_learned_potential": {"lattice_angstrom": [[9.228, 5.328, 0.0], [-9.228, 5.328, 0.0], [0.0, 0.0, 47.238]], "sites_fractional": [["Si", 0.9963, 0.4947, 0.5826], ["Si", 0.1647, 0.8325, 0.5805], ["Si", 0.0001, 0.9989, 0.5797], ["Si", 0.1653, 0.3275, 0.5806], ["Si", 0.3354, 0.6687, 0.5818], ["Si", 0.3286, 0.1642, 0.5805], ["Si", 0.4977, 0.4977, 0.5705], ["Si", 0.6693, 0.8397, 0.5808], ["Si", 0.5055, 0.0087, 0.5817], ["Si", 0.666, 0.3426, 0.5814], ["Si", 0.8404, 0.6687, 0.5815], ["Si", 0.835, 0.164, 0.5805], ["C", 0.1662, 0.6645, 0.5682], ["C", 0.3339, 0.0004, 0.5675], ["C", 0.1652, 0.1644, 0.566], ["C", 0.3309, 0.4997, 0.5668], ["C", 0.5013, 0.8365, 0.5678], ["C", 0.496, 0.3299, 0.5658], ["C", 0.6676, 0.6671, 0.5683], ["C", 0.8342, 0.9988, 0.566], ["C", 0.6708, 0.1741, 0.5677], ["C", 0.8347, 0.5024, 0.5672], ["C", 0.0, 0.8335, 0.5663], ["C", 0.0013, 0.3317, 0.5674], ["Si", 0.1663, 0.6664, 0.5278], ["Si", 0.3332, 0.9996, 0.5275], ["Si", 0.1657, 0.1656, 0.5267], ["Si", 0.3315, 0.4999, 0.5261], ["Si", 0.5001, 0.8347, 0.5276], ["Si", 0.4992, 0.3313, 0.5258], ["Si", 0.6682, 0.6679, 0.5265], ["Si", 0.8334, 0.0002, 0.5267], ["Si", 0.6679, 0.1683, 0.5276], ["Si", 0.8345, 0.5005, 0.5275], ["Si", 0.0003, 0.8331, 0.5269], ["Si", 0.9996, 0.3328, 0.5275], ["C", 0.1667, 0.5, 0.5136], ["C", 0.3333, 0.8333, 0.5136], ["C", 0.1667, 1.0, 0.5136], ["C", 0.3333, 0.3333, 0.5136], ["C", 0.5, 0.6667, 0.5136], ["C", 0.5, 0.1667, 0.5136], ["C", 0.6667, 0.5, 0.5136], ["C", 0.8333, 0.8333, 0.5136], ["C", 0.6667, 1.0, 0.5136], ["C", 0.8333, 0.3333, 0.5136], ["C", 0.0, 0.6667, 0.5136], ["C", 0.0, 0.1667, 0.5136], ["Si", 0.1667, 0.5, 0.4735], ["Si", 0.3333, 0.8333, 0.4735], ["Si", 0.1667, 1.0, 0.4735], ["Si", 0.3333, 0.3333, 0.4735], ["Si", 0.5, 0.6667, 0.4735], ["Si", 0.5, 0.1667, 0.4735], ["Si", 0.6667, 0.5, 0.4735], ["Si", 0.8333, 0.8333, 0.4735], ["Si", 0.6667, 1.0, 0.4735], ["Si", 0.8333, 0.3333, 0.4735], ["Si", 0.0, 0.6667, 0.4735], ["Si", 0.0, 0.1667, 0.4735], ["C", 0.1667, 0.6667, 0.4602], ["C", 0.3333, 0.0, 0.4602], ["C", 0.1667, 0.1667, 0.4602], ["C", 0.3333, 0.5, 0.4602], ["C", 0.5, 0.8333, 0.4602], ["C", 0.5, 0.3333, 0.4602], ["C", 0.6667, 0.6667, 0.4602], ["C", 0.8333, 0.0, 0.4602], ["C", 0.6667, 0.1667, 0.4602], ["C", 0.8333, 0.5, 0.4602], ["C", 0.0, 0.8333, 0.4602], ["C", 0.0, 0.3333, 0.4602], ["Si", 0.1667, 0.6667, 0.4202], ["Si", 0.3333, 0.0, 0.4202], ["Si", 0.1667, 0.1667, 0.4202], ["Si", 0.3333, 0.5, 0.4202], ["Si", 0.5, 0.8333, 0.4202], ["Si", 0.5, 0.3333, 0.4202], ["Si", 0.6667, 0.6667, 0.4202], ["Si", 0.8333, 0.0, 0.4202], ["Si", 0.6667, 0.1667, 0.4202], ["Si", 0.8333, 0.5, 0.4202], ["Si", 0.0, 0.8333, 0.4202], ["Si", 0.0, 0.3333, 0.4202], ["C", 1.0, 0.5, 0.407], ["C", 0.1667, 0.8333, 0.407], ["C", 0.0, 0.0, 0.407], ["C", 0.1667, 0.3333, 0.407], ["C", 0.3333, 0.6667, 0.407], ["C", 0.3333, 0.1667, 0.407], ["C", 0.5, 0.5, 0.407], ["C", 0.6667, 0.8333, 0.407], ["C", 0.5, 1.0, 0.407], ["C", 0.6667, 0.3333, 0.407], ["C", 0.8333, 0.6667, 0.407], ["C", 0.8333, 0.1667, 0.407], ["Si", 1.0, 0.5, 0.3669], ["Si", 0.1667, 0.8333, 0.3669], ["Si", 0.0, 0.0, 0.3669], ["Si", 0.1667, 0.3333, 0.3669], ["Si", 0.3333, 0.6667, 0.3669], ["Si", 0.3333, 0.1667, 0.3669], ["Si", 0.5, 0.5, 0.3669], ["Si", 0.6667, 0.8333, 0.3669], ["Si", 0.5, 1.0, 0.3669], ["Si", 0.6667, 0.3333, 0.3669], ["Si", 0.8333, 0.6667, 0.3669], ["Si", 0.8333, 0.1667, 0.3669], ["C", 0.1667, 0.6667, 0.3536], ["C", 0.3333, 0.0, 0.3536], ["C", 0.1667, 0.1667, 0.3536], ["C", 0.3333, 0.5, 0.3536], ["C", 0.5, 0.8333, 0.3536], ["C", 0.5, 0.3333, 0.3536], ["C", 0.6667, 0.6667, 0.3536], ["C", 0.8333, 0.0, 0.3536], ["C", 0.6667, 0.1667, 0.3536], ["C", 0.8333, 0.5, 0.3536], ["C", 0.0, 0.8333, 0.3536], ["C", 0.0, 0.3333, 0.3536], ["H", 0.1667, 0.6667, 0.3309], ["H", 0.3333, 0.0, 0.3309], ["H", 0.1667, 0.1667, 0.3309], ["H", 0.3333, 0.5, 0.3309], ["H", 0.5, 0.8333, 0.3309], ["H", 0.5, 0.3333, 0.3309], ["H", 0.6667, 0.6667, 0.3309], ["H", 0.8333, 0.0, 0.3309], ["H", 0.6667, 0.1667, 0.3309], ["H", 0.8333, 0.5, 0.3309], ["H", 0.0, 0.8333, 0.3309], ["H", 0.0, 0.3333, 0.3309], ["Si", 0.9971, 0.5045, 0.0005], ["Si", 0.1673, 0.8356, 0.9994], ["Si", 0.0012, 0.0052, 0.0005], ["Si", 0.1691, 0.3351, 0.0], ["Si", 0.3316, 0.6678, 0.9995], ["Si", 0.3304, 0.1663, 0.0004], ["Si", 0.4991, 0.5025, 0.0001], ["Si", 0.6677, 0.8352, 0.9994], ["Si", 0.5005, 0.0046, 0.9988], ["Si", 0.6685, 0.3382, 0.9997], ["Si", 0.8316, 0.6674, 0.0004], ["Si", 0.8332, 0.1687, 0.9994], ["C", 0.1654, 0.669, 0.0132], ["C", 0.3328, 0.0013, 0.0131], ["C", 0.1668, 0.169, 0.0141], ["C", 0.3331, 0.5017, 0.0133], ["C", 0.5001, 0.8362, 0.0125], ["C", 0.4992, 0.3342, 0.0125], ["C", 0.6659, 0.6679, 0.0133], ["C", 0.8337, 0.0029, 0.0131], ["C", 0.6678, 0.1706, 0.0127], ["C", 0.8319, 0.5024, 0.0142], ["C", 0.9996, 0.8358, 0.0125], ["C", 0.0011, 0.3367, 0.0122], ["Si", 0.1666, 0.6673, 0.0531], ["Si", 0.3332, 0.9999, 0.0531], ["Si", 0.1667, 0.1671, 0.0536], ["Si", 0.3333, 0.5003, 0.0532], ["Si", 0.5, 0.8339, 0.0526], ["Si", 0.4999, 0.3334, 0.053], ["Si", 0.6663, 0.6668, 0.0532], ["Si", 0.8332, 0.0005, 0.0531], ["Si", 0.6669, 0.1672, 0.0529], ["Si", 0.8329, 0.5003, 0.0536], ["Si", 0.0, 0.8337, 0.053], ["Si", 0.0002, 0.3339, 0.0529], ["C", 0.1667, 0.5, 0.0665], ["C", 0.3333, 0.8333, 0.0665], ["C", 0.1667, 1.0, 0.0665], ["C", 0.3333, 0.3333, 0.0665], ["C", 0.5, 0.6667, 0.0665], ["C", 0.5, 0.1667, 0.0665], ["C", 0.6667, 0.5, 0.0665], ["C", 0.8333, 0.8333, 0.0665], ["C", 0.6667, 1.0, 0.0665], ["C", 0.8333, 0.3333, 0.0665], ["C", 0.0, 0.6667, 0.0665], ["C", 0.0, 0.1667, 0.0665], ["Si", 0.1667, 0.5, 0.1066], ["Si", 0.3333, 0.8333, 0.1066], ["Si", 0.1667, 1.0, 0.1066], ["Si", 0.3333, 0.3333, 0.1066], ["Si", 0.5, 0.6667, 0.1066], ["Si", 0.5, 0.1667, 0.1066], ["Si", 0.6667, 0.5, 0.1066], ["Si", 0.8333, 0.8333, 0.1066], ["Si", 0.6667, 1.0, 0.1066], ["Si", 0.8333, 0.3333, 0.1066], ["Si", 0.0, 0.6667, 0.1066], ["Si", 0.0, 0.1667, 0.1066], ["C", 0.1667, 0.6667, 0.12], ["C", 0.3333, 0.0, 0.12], ["C", 0.1667, 0.1667, 0.12], ["C", 0.3333, 0.5, 0.12], ["C", 0.5, 0.8333, 0.12], ["C", 0.5, 0.3333, 0.12], ["C", 0.6667, 0.6667, 0.12], ["C", 0.8333, 0.0, 0.12], ["C", 0.6667, 0.1667, 0.12], ["C", 0.8333, 0.5, 0.12], ["C", 0.0, 0.8333, 0.12], ["C", 0.0, 0.3333, 0.12], ["Si", 0.1667, 0.6667, 0.1599], ["Si", 0.3333, 0.0, 0.1599], ["Si", 0.1667, 0.1667, 0.1599], ["Si", 0.3333, 0.5, 0.1599], ["Si", 0.5, 0.8333, 0.1599], ["Si", 0.5, 0.3333, 0.1599], ["Si", 0.6667, 0.6667, 0.1599], ["Si", 0.8333, 0.0, 0.1599], ["Si", 0.6667, 0.1667, 0.1599], ["Si", 0.8333, 0.5, 0.1599], ["Si", 0.0, 0.8333, 0.1599], ["Si", 0.0, 0.3333, 0.1599], ["C", 1.0, 0.5, 0.1731], ["C", 0.1667, 0.8333, 0.1731], ["C", 0.0, 0.0, 0.1731], ["C", 0.1667, 0.3333, 0.1731], ["C", 0.3333, 0.6667, 0.1731], ["C", 0.3333, 0.1667, 0.1731], ["C", 0.5, 0.5, 0.1731], ["C", 0.6667, 0.8333, 0.1731], ["C", 0.5, 1.0, 0.1731], ["C", 0.6667, 0.3333, 0.1731], ["C", 0.8333, 0.6667, 0.1731], ["C", 0.8333, 0.1667, 0.1731], ["Si", 1.0, 0.5, 0.2132], ["Si", 0.1667, 0.8333, 0.2132], ["Si", 0.0, 0.0, 0.2132], ["Si", 0.1667, 0.3333, 0.2132], ["Si", 0.3333, 0.6667, 0.2132], ["Si", 0.3333, 0.1667, 0.2132], ["Si", 0.5, 0.5, 0.2132], ["Si", 0.6667, 0.8333, 0.2132], ["Si", 0.5, 1.0, 0.2132], ["Si", 0.6667, 0.3333, 0.2132], ["Si", 0.8333, 0.6667, 0.2132], ["Si", 0.8333, 0.1667, 0.2132], ["C", 0.1667, 0.6667, 0.2266], ["C", 0.3333, 0.0, 0.2266], ["C", 0.1667, 0.1667, 0.2266], ["C", 0.3333, 0.5, 0.2266], ["C", 0.5, 0.8333, 0.2266], ["C", 0.5, 0.3333, 0.2266], ["C", 0.6667, 0.6667, 0.2266], ["C", 0.8333, 0.0, 0.2266], ["C", 0.6667, 0.1667, 0.2266], ["C", 0.8333, 0.5, 0.2266], ["C", 0.0, 0.8333, 0.2266], ["C", 0.0, 0.3333, 0.2266], ["H", 0.1667, 0.6667, 0.2492], ["H", 0.3333, 0.0, 0.2492], ["H", 0.1667, 0.1667, 0.2492], ["H", 0.3333, 0.5, 0.2492], ["H", 0.5, 0.8333, 0.2492], ["H", 0.5, 0.3333, 0.2492], ["H", 0.6667, 0.6667, 0.2492], ["H", 0.8333, 0.0, 0.2492], ["H", 0.6667, 0.1667, 0.2492], ["H", 0.8333, 0.5, 0.2492], ["H", 0.0, 0.8333, 0.2492], ["H", 0.0, 0.3333, 0.2492], ["O", 0.9798, 0.4722, 0.6162], ["O", 0.848, 0.3643, 0.9191], ["O", 0.4601, 0.6833, 0.7839], ["Ba", 0.5105, 0.4743, 0.777], ["Ti", 0.8334, 0.5122, 0.9423], ["O", 0.2271, 0.1878, 0.7204], ["O", 0.6474, 0.368, 0.6143], ["O", 0.9745, 0.6783, 0.9176], ["O", 0.0367, 0.2142, 0.9164], ["O", 0.0562, 0.634, 0.7346], ["O", 0.3, 0.8224, 0.7951], ["O", 0.8352, 0.1695, 0.9646], ["O", 0.4572, 0.4973, 0.8494], ["Ba", 0.2923, 0.9268, 0.8502], ["O", 0.6753, 0.8414, 0.7272], ["O", 0.1735, 0.3227, 0.965], ["O", 0.4733, 0.6957, 0.6751], ["O", 0.1974, 0.0848, 0.8285], ["Ti", 0.8285, 0.8439, 0.7544], ["Ba", 0.534, 0.9363, 0.7612], ["O", 0.0078, 0.1524, 0.6575], ["Ti", 0.8382, 0.9919, 0.6413], ["Ti", 0.5808, 0.8533, 0.6951], ["O", 0.8349, 0.1393, 0.6146], ["O", 0.8268, 0.0329, 0.7653], ["Ba", 0.4994, 0.8344, 0.9312], ["O", 0.679, 0.8351, 0.9655], ["O", 0.1928, 0.4368, 0.712], ["Ba", 0.8334, 0.8453, 0.926], ["Ti", 0.3248, 0.3628, 0.7055], ["Ti", 0.864, 0.2032, 0.927], ["Ba", 0.7431, 0.2623, 0.6472], ["Ba", 0.7706, 0.6199, 0.8618], ["Ba", 0.21, 0.2604, 0.8692], ["O", 0.3198, 0.1722, 0.6146], ["O", 0.9605, 0.888, 0.7864], ["O", 0.4616, 0.9185, 0.7076], ["O", 0.6633, 0.5035, 0.9165], ["O", 0.1468, 0.5212, 0.8107], ["O", 0.9057, 0.9044, 0.8474], ["O", 0.6286, 0.7593, 0.8783], ["Ti", 0.0423, 0.4631, 0.7263], ["O", 0.8301, 0.6572, 0.9655], ["O", 0.5018, 0.0189, 0.9648], ["Ba", 0.2002, 0.9342, 0.7104], ["O", 0.5177, 0.027, 0.6154], ["O", 0.4247, 0.7627, 0.8427], ["O", 0.5617, 0.1632, 0.8502], ["Ba", 0.8123, 0.605, 0.7063], ["O", 0.1494, 0.8298, 0.6148], ["Ba", 0.7176, 0.0012, 0.854], ["Ti", 0.7015, 0.2859, 0.8275], ["O", 0.1795, 0.3212, 0.6146], ["O", 0.7145, 0.173, 0.7972], ["O", 0.0039, 0.9999, 0.6147], ["Ti", 0.1686, 0.168, 0.9435], ["O", 0.3138, 0.1625, 0.9655], ["Ti", 0.1893, 0.1732, 0.6416], ["O", 0.3429, 0.6583, 0.6159], ["O", 0.9779, 0.5098, 0.9658], ["O", 0.2009, 0.5104, 0.8698], ["Ti", 0.0633, 0.5047, 0.8459], ["O", 0.7008, 0.4439, 0.8148], ["O", 0.1257, 0.0044, 0.9169], ["O", 0.1632, 0.0064, 0.6596], ["O", 0.6803, 0.3584, 0.9648], ["O", 0.9494, 0.8798, 0.7265], ["O", 0.0326, 0.7219, 0.6694], ["Ti", 0.3331, 0.6856, 0.8079], ["O", 0.1689, 0.8376, 0.9646], ["O", 0.7148, 1.0, 0.6701], ["O", 0.3202, 0.6583, 0.9657], ["Ba", 0.5228, 0.1767, 0.9239], ["O", 0.2929, 0.8673, 0.9062], ["Ti", 0.0048, 0.8205, 0.6425], ["Ba", 0.5737, 0.588, 0.6387], ["O", 0.8762, 0.3445, 0.8461], ["O", 0.6866, 0.8455, 0.6151], ["Ba", 0.1541, 0.5162, 0.9266], ["Ba", 0.9845, 0.6514, 0.787], ["Ti", 0.8894, 0.1951, 0.785], ["O", 0.4956, 0.5029, 0.9653], ["O", 0.724, 0.06, 0.9074], ["Ba", 0.3528, 0.8612, 0.6487], ["O", 0.3455, 0.2879, 0.9176], ["O", 0.8478, 0.8389, 0.6596], ["O", 0.8502, 0.6843, 0.6158], ["O", 0.972, 0.3402, 0.7585], ["Ba", 0.1516, 0.4746, 0.653], ["Ti", 0.0133, 0.0047, 0.8181], ["Ti", 0.4849, 0.4702, 0.928], ["O", 0.3135, 0.3307, 0.6657], ["Ba", 0.9528, 0.1234, 0.7099], ["O", 0.5032, 0.4499, 0.7196], ["Ti", 0.1443, 0.8477, 0.9268], ["Ti", 0.4434, 0.6296, 0.8683], ["O", 0.9087, 0.3882, 0.6993], ["O", 0.7572, 0.6526, 0.7588], ["O", 0.4139, 0.5687, 0.9085], ["O", 0.0155, 0.0228, 0.9656], ["O", 0.0411, 0.6587, 0.8458], ["O", 0.9765, 0.1619, 0.8155]]}, "structure_after_r2scan": {"lattice_angstrom": [[9.228, 5.328, 0.0], [-9.228, 5.328, 0.0], [0.0, 0.0, 47.238]], "sites_fractional": [["Si", 0.9964, 0.4932, 0.5825], ["Si", 0.1658, 0.8316, 0.5803], ["Si", 0.0013, 0.9983, 0.5793], ["Si", 0.1664, 0.3269, 0.5803], ["Si", 0.3354, 0.6667, 0.5816], ["Si", 0.3296, 0.1633, 0.58], ["Si", 0.4981, 0.4968, 0.5706], ["Si", 0.6694, 0.8384, 0.5806], ["Si", 0.5056, 0.0073, 0.5817], ["Si", 0.6666, 0.3418, 0.5813], ["Si", 0.8411, 0.6675, 0.5812], ["Si", 0.8357, 0.1632, 0.5804], ["C", 0.1663, 0.6635, 0.5683], ["C", 0.3347, 0.9993, 0.5675], ["C", 0.166, 0.1638, 0.5659], ["C", 0.3316, 0.4988, 0.5666], ["C", 0.5015, 0.8354, 0.5679], ["C", 0.4968, 0.3295, 0.5658], ["C", 0.6683, 0.6664, 0.5682], ["C", 0.8348, 0.9981, 0.5661], ["C", 0.6712, 0.173, 0.568], ["C", 0.8353, 0.5013, 0.5671], ["C", 0.0011, 0.833, 0.5663], ["C", 0.0018, 0.3309, 0.5674], ["Si", 0.1664, 0.6661, 0.5279], ["Si", 0.3332, 0.9994, 0.5274], ["Si", 0.1657, 0.1654, 0.5266], ["Si", 0.3317, 0.4996, 0.526], ["Si", 0.5001, 0.8345, 0.5276], ["Si", 0.4992, 0.3313, 0.5257], ["Si", 0.668, 0.6675, 0.5264], ["Si", 0.8335, 0.0002, 0.5267], ["Si", 0.6682, 0.1684, 0.5277], ["Si", 0.8346, 0.5002, 0.5274], ["Si", 0.0005, 0.833, 0.5268], ["Si", 0.9998, 0.3325, 0.5275], ["C", 0.1667, 0.5, 0.5136], ["C", 0.3333, 0.8333, 0.5136], ["C", 0.1667, 1.0, 0.5136], ["C", 0.3333, 0.3333, 0.5136], ["C", 0.5, 0.6667, 0.5136], ["C", 0.5, 0.1667, 0.5136], ["C", 0.6667, 0.5, 0.5136], ["C", 0.8333, 0.8333, 0.5136], ["C", 0.6667, 1.0, 0.5136], ["C", 0.8333, 0.3333, 0.5136], ["C", 0.0, 0.6667, 0.5136], ["C", 0.0, 0.1667, 0.5136], ["Si", 0.1667, 0.5, 0.4735], ["Si", 0.3333, 0.8333, 0.4735], ["Si", 0.1667, 1.0, 0.4735], ["Si", 0.3333, 0.3333, 0.4735], ["Si", 0.5, 0.6667, 0.4735], ["Si", 0.5, 0.1667, 0.4735], ["Si", 0.6667, 0.5, 0.4735], ["Si", 0.8333, 0.8333, 0.4735], ["Si", 0.6667, 1.0, 0.4735], ["Si", 0.8333, 0.3333, 0.4735], ["Si", 0.0, 0.6667, 0.4735], ["Si", 0.0, 0.1667, 0.4735], ["C", 0.1667, 0.6667, 0.4602], ["C", 0.3333, 0.0, 0.4602], ["C", 0.1667, 0.1667, 0.4602], ["C", 0.3333, 0.5, 0.4602], ["C", 0.5, 0.8333, 0.4602], ["C", 0.5, 0.3333, 0.4602], ["C", 0.6667, 0.6667, 0.4602], ["C", 0.8333, 0.0, 0.4602], ["C", 0.6667, 0.1667, 0.4602], ["C", 0.8333, 0.5, 0.4602], ["C", 0.0, 0.8333, 0.4602], ["C", 0.0, 0.3333, 0.4602], ["Si", 0.1667, 0.6667, 0.4202], ["Si", 0.3333, 0.0, 0.4202], ["Si", 0.1667, 0.1667, 0.4202], ["Si", 0.3333, 0.5, 0.4202], ["Si", 0.5, 0.8333, 0.4202], ["Si", 0.5, 0.3333, 0.4202], ["Si", 0.6667, 0.6667, 0.4202], ["Si", 0.8333, 0.0, 0.4202], ["Si", 0.6667, 0.1667, 0.4202], ["Si", 0.8333, 0.5, 0.4202], ["Si", 0.0, 0.8333, 0.4202], ["Si", 0.0, 0.3333, 0.4202], ["C", 1.0, 0.5, 0.407], ["C", 0.1667, 0.8333, 0.407], ["C", 0.0, 0.0, 0.407], ["C", 0.1667, 0.3333, 0.407], ["C", 0.3333, 0.6667, 0.407], ["C", 0.3333, 0.1667, 0.407], ["C", 0.5, 0.5, 0.407], ["C", 0.6667, 0.8333, 0.407], ["C", 0.5, 1.0, 0.407], ["C", 0.6667, 0.3333, 0.407], ["C", 0.8333, 0.6667, 0.407], ["C", 0.8333, 0.1667, 0.407], ["Si", 1.0, 0.5, 0.3669], ["Si", 0.1667, 0.8333, 0.3669], ["Si", 0.0, 0.0, 0.3669], ["Si", 0.1667, 0.3333, 0.3669], ["Si", 0.3333, 0.6667, 0.3669], ["Si", 0.3333, 0.1667, 0.3669], ["Si", 0.5, 0.5, 0.3669], ["Si", 0.6667, 0.8333, 0.3669], ["Si", 0.5, 1.0, 0.3669], ["Si", 0.6667, 0.3333, 0.3669], ["Si", 0.8333, 0.6667, 0.3669], ["Si", 0.8333, 0.1667, 0.3669], ["C", 0.1667, 0.6667, 0.3536], ["C", 0.3333, 0.0, 0.3536], ["C", 0.1667, 0.1667, 0.3536], ["C", 0.3333, 0.5, 0.3536], ["C", 0.5, 0.8333, 0.3536], ["C", 0.5, 0.3333, 0.3536], ["C", 0.6667, 0.6667, 0.3536], ["C", 0.8333, 0.0, 0.3536], ["C", 0.6667, 0.1667, 0.3536], ["C", 0.8333, 0.5, 0.3536], ["C", 0.0, 0.8333, 0.3536], ["C", 0.0, 0.3333, 0.3536], ["H", 0.1667, 0.6667, 0.3309], ["H", 0.3333, 0.0, 0.3309], ["H", 0.1667, 0.1667, 0.3309], ["H", 0.3333, 0.5, 0.3309], ["H", 0.5, 0.8333, 0.3309], ["H", 0.5, 0.3333, 0.3309], ["H", 0.6667, 0.6667, 0.3309], ["H", 0.8333, 0.0, 0.3309], ["H", 0.6667, 0.1667, 0.3309], ["H", 0.8333, 0.5, 0.3309], ["H", 0.0, 0.8333, 0.3309], ["H", 0.0, 0.3333, 0.3309], ["Si", 0.9967, 0.5024, 0.0007], ["Si", 0.1665, 0.8337, 0.9997], ["Si", 0.0001, 0.0028, 0.0007], ["Si", 0.168, 0.333, 0.0002], ["Si", 0.3302, 0.6651, 0.9996], ["Si", 0.3298, 0.1645, 0.0006], ["Si", 0.4984, 0.5004, 0.0005], ["Si", 0.6672, 0.8332, 0.9997], ["Si", 0.4995, 0.0025, 0.9992], ["Si", 0.6675, 0.3358, 0.0001], ["Si", 0.8307, 0.6652, 0.0006], ["Si", 0.832, 0.1665, 0.9996], ["C", 0.1648, 0.6673, 0.0133], ["C", 0.3319, 0.9996, 0.0132], ["C", 0.166, 0.1672, 0.0142], ["C", 0.3325, 0.4997, 0.0134], ["C", 0.4992, 0.8339, 0.0124], ["C", 0.4985, 0.3324, 0.0127], ["C", 0.6653, 0.6659, 0.0134], ["C", 0.8331, 0.0012, 0.0132], ["C", 0.6671, 0.1686, 0.0129], ["C", 0.8315, 0.5005, 0.0143], ["C", 0.9988, 0.8339, 0.0126], ["C", 0.0002, 0.3348, 0.0122], ["Si", 0.1664, 0.667, 0.0532], ["Si", 0.3329, 0.9996, 0.0531], ["Si", 0.1665, 0.1668, 0.0537], ["Si", 0.3332, 0.4999, 0.0532], ["Si", 0.4998, 0.8334, 0.0526], ["Si", 0.4997, 0.333, 0.0531], ["Si", 0.6662, 0.6664, 0.0533], ["Si", 0.8331, 0.0003, 0.0532], ["Si", 0.6668, 0.1669, 0.053], ["Si", 0.8329, 0.4999, 0.0537], ["Si", 0.9998, 0.8333, 0.053], ["Si", 0.0001, 0.3335, 0.0529], ["C", 0.1667, 0.5, 0.0665], ["C", 0.3333, 0.8333, 0.0665], ["C", 0.1667, 1.0, 0.0665], ["C", 0.3333, 0.3333, 0.0665], ["C", 0.5, 0.6667, 0.0665], ["C", 0.5, 0.1667, 0.0665], ["C", 0.6667, 0.5, 0.0665], ["C", 0.8333, 0.8333, 0.0665], ["C", 0.6667, 1.0, 0.0665], ["C", 0.8333, 0.3333, 0.0665], ["C", 0.0, 0.6667, 0.0665], ["C", 0.0, 0.1667, 0.0665], ["Si", 0.1667, 0.5, 0.1066], ["Si", 0.3333, 0.8333, 0.1066], ["Si", 0.1667, 1.0, 0.1066], ["Si", 0.3333, 0.3333, 0.1066], ["Si", 0.5, 0.6667, 0.1066], ["Si", 0.5, 0.1667, 0.1066], ["Si", 0.6667, 0.5, 0.1066], ["Si", 0.8333, 0.8333, 0.1066], ["Si", 0.6667, 1.0, 0.1066], ["Si", 0.8333, 0.3333, 0.1066], ["Si", 0.0, 0.6667, 0.1066], ["Si", 0.0, 0.1667, 0.1066], ["C", 0.1667, 0.6667, 0.12], ["C", 0.3333, 0.0, 0.12], ["C", 0.1667, 0.1667, 0.12], ["C", 0.3333, 0.5, 0.12], ["C", 0.5, 0.8333, 0.12], ["C", 0.5, 0.3333, 0.12], ["C", 0.6667, 0.6667, 0.12], ["C", 0.8333, 0.0, 0.12], ["C", 0.6667, 0.1667, 0.12], ["C", 0.8333, 0.5, 0.12], ["C", 0.0, 0.8333, 0.12], ["C", 0.0, 0.3333, 0.12], ["Si", 0.1667, 0.6667, 0.1599], ["Si", 0.3333, 0.0, 0.1599], ["Si", 0.1667, 0.1667, 0.1599], ["Si", 0.3333, 0.5, 0.1599], ["Si", 0.5, 0.8333, 0.1599], ["Si", 0.5, 0.3333, 0.1599], ["Si", 0.6667, 0.6667, 0.1599], ["Si", 0.8333, 0.0, 0.1599], ["Si", 0.6667, 0.1667, 0.1599], ["Si", 0.8333, 0.5, 0.1599], ["Si", 0.0, 0.8333, 0.1599], ["Si", 0.0, 0.3333, 0.1599], ["C", 1.0, 0.5, 0.1731], ["C", 0.1667, 0.8333, 0.1731], ["C", 0.0, 0.0, 0.1731], ["C", 0.1667, 0.3333, 0.1731], ["C", 0.3333, 0.6667, 0.1731], ["C", 0.3333, 0.1667, 0.1731], ["C", 0.5, 0.5, 0.1731], ["C", 0.6667, 0.8333, 0.1731], ["C", 0.5, 1.0, 0.1731], ["C", 0.6667, 0.3333, 0.1731], ["C", 0.8333, 0.6667, 0.1731], ["C", 0.8333, 0.1667, 0.1731], ["Si", 1.0, 0.5, 0.2132], ["Si", 0.1667, 0.8333, 0.2132], ["Si", 0.0, 0.0, 0.2132], ["Si", 0.1667, 0.3333, 0.2132], ["Si", 0.3333, 0.6667, 0.2132], ["Si", 0.3333, 0.1667, 0.2132], ["Si", 0.5, 0.5, 0.2132], ["Si", 0.6667, 0.8333, 0.2132], ["Si", 0.5, 1.0, 0.2132], ["Si", 0.6667, 0.3333, 0.2132], ["Si", 0.8333, 0.6667, 0.2132], ["Si", 0.8333, 0.1667, 0.2132], ["C", 0.1667, 0.6667, 0.2266], ["C", 0.3333, 0.0, 0.2266], ["C", 0.1667, 0.1667, 0.2266], ["C", 0.3333, 0.5, 0.2266], ["C", 0.5, 0.8333, 0.2266], ["C", 0.5, 0.3333, 0.2266], ["C", 0.6667, 0.6667, 0.2266], ["C", 0.8333, 0.0, 0.2266], ["C", 0.6667, 0.1667, 0.2266], ["C", 0.8333, 0.5, 0.2266], ["C", 0.0, 0.8333, 0.2266], ["C", 0.0, 0.3333, 0.2266], ["H", 0.1667, 0.6667, 0.2492], ["H", 0.3333, 0.0, 0.2492], ["H", 0.1667, 0.1667, 0.2492], ["H", 0.3333, 0.5, 0.2492], ["H", 0.5, 0.8333, 0.2492], ["H", 0.5, 0.3333, 0.2492], ["H", 0.6667, 0.6667, 0.2492], ["H", 0.8333, 0.0, 0.2492], ["H", 0.6667, 0.1667, 0.2492], ["H", 0.8333, 0.5, 0.2492], ["H", 0.0, 0.8333, 0.2492], ["H", 0.0, 0.3333, 0.2492], ["O", 0.979, 0.4696, 0.6162], ["O", 0.8459, 0.3572, 0.9192], ["O", 0.4642, 0.6678, 0.7846], ["Ba", 0.5173, 0.4623, 0.775], ["Ti", 0.832, 0.507, 0.9429], ["O", 0.2336, 0.18, 0.7199], ["O", 0.6477, 0.3659, 0.6144], ["O", 0.9731, 0.6726, 0.9175], ["O", 0.0342, 0.2078, 0.9164], ["O", 0.0638, 0.6213, 0.7347], ["O", 0.3064, 0.8096, 0.7959], ["O", 0.8325, 0.1651, 0.9646], ["O", 0.4593, 0.4827, 0.8519], ["Ba", 0.2928, 0.9112, 0.851], ["O", 0.6847, 0.8348, 0.7266], ["O", 0.1718, 0.3188, 0.9651], ["O", 0.4785, 0.6904, 0.6749], ["O", 0.1894, 0.0624, 0.8305], ["Ti", 0.8376, 0.8328, 0.7533], ["Ba", 0.5395, 0.9213, 0.7612], ["O", 0.0108, 0.1516, 0.6573], ["Ti", 0.8417, 0.9897, 0.6404], ["Ti", 0.5883, 0.8477, 0.6947], ["O", 0.8363, 0.1384, 0.6147], ["O", 0.8325, 0.0177, 0.7659], ["Ba", 0.4977, 0.8301, 0.9327], ["O", 0.6788, 0.8317, 0.9657], ["O", 0.2023, 0.43, 0.7117], ["Ba", 0.8315, 0.8378, 0.9269], ["Ti", 0.3308, 0.3537, 0.7043], ["Ti", 0.8604, 0.1955, 0.927], ["Ba", 0.7368, 0.2528, 0.6467], ["Ba", 0.7689, 0.6027, 0.8621], ["Ba", 0.206, 0.2473, 0.8696], ["O", 0.3212, 0.1687, 0.6143], ["O", 0.9763, 0.8798, 0.7842], ["O", 0.4705, 0.9125, 0.7079], ["O", 0.6603, 0.4951, 0.9167], ["O", 0.1494, 0.5087, 0.8107], ["O", 0.8908, 0.8796, 0.8436], ["O", 0.6331, 0.7467, 0.8791], ["Ti", 0.0496, 0.4508, 0.726], ["O", 0.8284, 0.6525, 0.9656], ["O", 0.5003, 0.0151, 0.9652], ["Ba", 0.2063, 0.9253, 0.7093], ["O", 0.5177, 0.0242, 0.6156], ["O", 0.4278, 0.7499, 0.8435], ["O", 0.5614, 0.1456, 0.8484], ["Ba", 0.8194, 0.5916, 0.7051], ["O", 0.1529, 0.8296, 0.6148], ["Ba", 0.7189, 0.9882, 0.8542], ["Ti", 0.702, 0.2708, 0.8263], ["O", 0.1807, 0.318, 0.6143], ["O", 0.7193, 0.1599, 0.7963], ["O", 0.0059, 0.9987, 0.6146], ["Ti", 0.1667, 0.164, 0.944], ["O", 0.3133, 0.16, 0.9657], ["Ti", 0.1907, 0.1689, 0.6406], ["O", 0.3422, 0.6535, 0.6157], ["O", 0.9776, 0.5067, 0.9659], ["O", 0.1978, 0.4971, 0.8698], ["Ti", 0.0631, 0.4909, 0.8455], ["O", 0.6991, 0.4278, 0.8138], ["O", 0.1245, 0.9986, 0.9167], ["O", 0.1627, 0.0031, 0.6595], ["O", 0.6797, 0.3543, 0.9651], ["O", 0.9556, 0.8655, 0.7252], ["O", 0.037, 0.7183, 0.669], ["Ti", 0.3377, 0.6718, 0.8085], ["O", 0.167, 0.8345, 0.9647], ["O", 0.719, 0.9961, 0.6701], ["O", 0.3173, 0.653, 0.9658], ["Ba", 0.5205, 0.1718, 0.9254], ["O", 0.2916, 0.859, 0.9065], ["Ti", 0.0084, 0.818, 0.642], ["Ba", 0.5781, 0.5868, 0.6377], ["O", 0.875, 0.3304, 0.8455], ["O", 0.6873, 0.8441, 0.6151], ["Ba", 0.1514, 0.5104, 0.9268], ["Ba", 0.9921, 0.6414, 0.7867], ["Ti", 0.8948, 0.182, 0.7846], ["O", 0.4954, 0.4986, 0.9655], ["O", 0.7211, 0.0511, 0.9072], ["Ba", 0.3566, 0.8517, 0.6479], ["O", 0.3438, 0.2839, 0.9176], ["O", 0.8531, 0.8388, 0.6595], ["O", 0.8519, 0.6829, 0.6157], ["O", 0.9786, 0.3237, 0.7575], ["Ba", 0.1472, 0.4653, 0.6523], ["Ti", 0.012, 0.9891, 0.8168], ["Ti", 0.4835, 0.4658, 0.9283], ["O", 0.3192, 0.3247, 0.665], ["Ba", 0.957, 0.1106, 0.7088], ["O", 0.5109, 0.4392, 0.7181], ["Ti", 0.143, 0.8422, 0.9269], ["Ti", 0.4476, 0.6193, 0.8696], ["O", 0.9163, 0.3788, 0.699], ["O", 0.7644, 0.6418, 0.7582], ["O", 0.4126, 0.5668, 0.9095], ["O", 0.014, 0.0188, 0.9656], ["O", 0.0426, 0.6459, 0.8456], ["O", 0.9833, 0.1518, 0.8153]]}, "definitions": "The barrier for holes is the channel's valence edge less the insulator's, and that for electrons is the insulator's conduction edge less the channel's. By our own rule, the glass's valence edge passes over one filled level for every 20 anions, which in oxides usually puts it 0.2 to 0.7 eV under the highest, and with nitrogen can put it further. Its conduction edge passes over up to as many empty levels that are spread over fewer than ten atoms.", "run_times": ["r²SCAN and HSE06 on the channel's crystal (8 atoms): 8 s on 16 vCPUs (Intel Xeon).", "melt, quench and vibrations of the glass with PET-MAD, 6 runs (100 atoms): 1,839 to 3,179 s each on 4 vCPUs (AMD EPYC).", "r²SCAN relaxation of the glass in the DFT code, 6 runs (100 atoms): 161 to 1,033 s each on 16 vCPUs (AMD EPYC, Intel Xeon).", "levels of the glass in the DFT code, once with HSE06 and twice with dielectric-dependent PBE0, 6 runs (100 atoms): 462 to 707 s each on 16 vCPUs (AMD EPYC, Intel Xeon).", "melt and quench of the insulator on the channel with PET-MAD, 10 runs (270 atoms): 607 to 2,764 s each on 16 vCPUs (AMD EPYC, Intel Xeon).", "r²SCAN relaxation of the stack in the DFT code, 10 runs (366 atoms): 213 to 989 s each on 16 vCPUs (AMD EPYC, Intel Xeon)."]}